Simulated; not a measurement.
{"series": "B in the voids of amorphous Ta–N", "what_changes": "the share of N", "about": "These values are gathered from the members' own records, and the series may have further members that aren't given here. A pair of members is compared in the methods that have both. The methods disagree on it if two put it in opposite orders, each by more than any stated margin, and it's otherwise too close to tell if one is within that margin. Signs are counted likewise. A percentage is null where the mean size is within the margin. Agreement between methods doesn't show that they're right.", "quantities": [{"quantity": "the mean solution energy of an extra atom that was put into a void, against its element, in eV", "methods_and_checks": ["Plane-wave PAW DFT, on paths that a learned potential proposed, in cells of 100 to 120 atoms that learned potentials quenched. The other methods are single points on them, and PBEsol's and RPBE's are scaled to their own volumes. This missed its check. It rests on three loose measurements of Cu's activation energy, with a mark of 25% on average. The last probably includes the energy of solution, and our mean top over the element is 58% under it. We found no value that we could use for amorphous Ta–N, Ta–Si–N, Ti–Si–N, W–N or a carbide. In 32 scored cases in metallic glasses the same barrier was on average 53% off, and too low in all. So these single hops' barriers and rates shouldn't be taken for those of long-range diffusion. No solution energy was checked. Sites differ, so in nitrides and carbides a case's mean solution energy has a standard error of about 0.24 eV (34% of its typical size), and its mean barrier one of 0.23 eV (18%). In other hosts those are 0.16 eV (26%) and 0.18 eV (16%)."], "members": [{"member": "amorphous Ta₄N", "note": "In 1 of 6 places it took a host atom's site.", "r²SCAN": -1.29, "PBEsol": -1.29, "RPBE": -1.18}, {"member": "amorphous Ta₂N", "note": "In 1 of 6 places it took a host atom's site. Its record has doubts on 2 of 6 places.", "r²SCAN": -0.43, "PBEsol": -0.47}, {"member": "amorphous TaN", "r²SCAN": 0.53, "PBEsol": 0.27, "RPBE": 0.58}, {"member": "amorphous Ta₄N₅", "note": "Its record has doubts on 1 of 6 places.", "PBEsol": 0.05, "RPBE": 0.4}]}, {"quantity": "the mean barrier of the lowest single hop that was found from where it came to rest, in eV", "methods_and_checks": ["Plane-wave PAW DFT, on paths that a learned potential proposed, in cells of 100 to 120 atoms that learned potentials quenched. The other methods are single points on them, and PBEsol's and RPBE's are scaled to their own volumes. This missed its check. It rests on three loose measurements of Cu's activation energy, with a mark of 25% on average. The last probably includes the energy of solution, and our mean top over the element is 58% under it. We found no value that we could use for amorphous Ta–N, Ta–Si–N, Ti–Si–N, W–N or a carbide. In 32 scored cases in metallic glasses the same barrier was on average 53% off, and too low in all. So these single hops' barriers and rates shouldn't be taken for those of long-range diffusion. No solution energy was checked. Sites differ, so in nitrides and carbides a case's mean solution energy has a standard error of about 0.24 eV (34% of its typical size), and its mean barrier one of 0.23 eV (18%). In other hosts those are 0.16 eV (26%) and 0.18 eV (16%)."], "members": [{"member": "amorphous Ta₄N", "note": "In 1 of 6 places it took a host atom's site.", "r²SCAN": 1.75, "PBEsol": 1.71, "RPBE": 1.62}, {"member": "amorphous Ta₂N", "note": "In 1 of 6 places it took a host atom's site. Its record has doubts on 2 of 6 places.", "r²SCAN": 1.26, "PBEsol": 1.24, "RPBE": 1.14}, {"member": "amorphous TaN", "r²SCAN": 1.08, "PBEsol": 1.05, "RPBE": 0.99}, {"member": "amorphous Ta₄N₅", "note": "Its record has doubts on 1 of 6 places.", "r²SCAN": 1.36, "PBEsol": 1.27, "RPBE": 1.26}], "agreement": {"margin": 0.05, "all methods": {"on_each_member's_sign": {"agree": 4, "disagree": 0}, "on_each_pair's_order": {"agree": 5, "disagree": 0, "too_close_to_tell": 1}}, "PBEsol against r²SCAN": {"on_each_member's_sign": {"agree": 4, "disagree": 0}, "on_each_pair's_order": {"agree": 5, "disagree": 0, "too_close_to_tell": 1}, "mean_difference": -0.045, "mean_absolute_difference_as_percent_of_the_mean_size": 3.3, "mean_absolute_difference_in_changes_between_members_as_percent_of_their_mean_size": 10.4}, "RPBE against r²SCAN": {"on_each_member's_sign": {"agree": 4, "disagree": 0}, "on_each_pair's_order": {"agree": 6, "disagree": 0}, "mean_difference": -0.11, "mean_absolute_difference_as_percent_of_the_mean_size": 8.1, "mean_absolute_difference_in_changes_between_members_as_percent_of_their_mean_size": 6.6}}}, {"quantity": "the mean energy at that hop's top, against the guest's element, in eV", "methods_and_checks": ["Plane-wave PAW DFT, on paths that a learned potential proposed, in cells of 100 to 120 atoms that learned potentials quenched. The other methods are single points on them, and PBEsol's and RPBE's are scaled to their own volumes. This missed its check. It rests on three loose measurements of Cu's activation energy, with a mark of 25% on average. The last probably includes the energy of solution, and our mean top over the element is 58% under it. We found no value that we could use for amorphous Ta–N, Ta–Si–N, Ti–Si–N, W–N or a carbide. In 32 scored cases in metallic glasses the same barrier was on average 53% off, and too low in all. So these single hops' barriers and rates shouldn't be taken for those of long-range diffusion. No solution energy was checked. Sites differ, so in nitrides and carbides a case's mean solution energy has a standard error of about 0.24 eV (34% of its typical size), and its mean barrier one of 0.23 eV (18%). In other hosts those are 0.16 eV (26%) and 0.18 eV (16%)."], "members": [{"member": "amorphous Ta₄N", "note": "In 1 of 6 places it took a host atom's site.", "r²SCAN": 0.45, "PBEsol": 0.42, "RPBE": 0.45}, {"member": "amorphous Ta₂N", "note": "In 1 of 6 places it took a host atom's site. Its record has doubts on 2 of 6 places.", "r²SCAN": 0.84, "PBEsol": 0.77, "RPBE": 0.8}, {"member": "amorphous TaN", "r²SCAN": 1.61, "PBEsol": 1.33, "RPBE": 1.57}, {"member": "amorphous Ta₄N₅", "note": "Its record has doubts on 1 of 6 places.", "r²SCAN": 1.7, "PBEsol": 1.32, "RPBE": 1.66}], "agreement": {"margin": 0.05, "all methods": {"on_each_member's_sign": {"agree": 4, "disagree": 0}, "on_each_pair's_order": {"agree": 5, "disagree": 0, "too_close_to_tell": 1}}, "PBEsol against r²SCAN": {"on_each_member's_sign": {"agree": 4, "disagree": 0}, "on_each_pair's_order": {"agree": 5, "disagree": 0, "too_close_to_tell": 1}, "mean_difference": -0.19, "mean_absolute_difference_as_percent_of_the_mean_size": 16.5, "mean_absolute_difference_in_changes_between_members_as_percent_of_their_mean_size": 27.9}, "RPBE against r²SCAN": {"on_each_member's_sign": {"agree": 4, "disagree": 0}, "on_each_pair's_order": {"agree": 6, "disagree": 0}, "mean_difference": -0.03, "mean_absolute_difference_as_percent_of_the_mean_size": 2.6, "mean_absolute_difference_in_changes_between_members_as_percent_of_their_mean_size": 2.7}}}]}